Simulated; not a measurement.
{"formula": "Ca2BiO2(AsO4)", "space_group": "Cmc2_1", "property": "doping limits", "method": {"name": "r²SCAN supercells of the charged native defects, at one k-point, corrected for their size, and set against HSE06's band edges", "program": "VASP 6.6.1, with our DFT code for the band edges and the permittivity, and pydefect 0.10.1 for the correction", "known_error": "Where two crystals' limits differed by 0.75 eV or more, the one with the lower value had reached the higher measured carrier density in 26 of 26 p-type pairs, mostly against three oxides, and 36 of 47 n-type ones, and in wide gaps the limits can be too hopeful by 0.7 eV or more."}, "notes": ["The limits are from vacancies of Ca, Bi, As and O; the vacancy of a whole AsO₄ ion; interstitial Ca, Bi, As and O; the antisites O on Ca, O on Bi, O on As, Ca on O, Bi on O, Bi on Ca, As on O, As on Ca, As on Bi, Ca on Bi, Ca on As and Bi on As. Of the sites of O, only three were calculated. Net charges are in brackets, with any spin. With its electrons paired, each is taken at its usual charges, or, if it has none, at growing charges of both signs, up to one that is too great for it, and beyond 4 only as far as its ions' full charges lead. Unpaired electrons are tried where one of those states has a level for them. A listed state needn't be the defect's stable one anywhere in the gap, and at a high charge may include carriers that the host traps beside it. No molecular ion was calculated as an interstitial. The supercell has 80 atoms, and its images lie 10.5 Å apart. There, at one mean-value k-point, away from Γ, VASP relaxed 192 defect structures with PBEsol, and then, with r²SCAN, each defect's best at each charge that it held. A relaxation stops, often at its first step in the second functional, once it is predicted to gain under 4 meV more in the first or 8 meV in the second, and that gain is counted. One that runs out of steps may have up to 50 meV left. The size correction (after Kumagai and Oba) uses a static permittivity of 9.8 to 14.9 by axis.", "A limit is the Fermi level at which the first of these native defects costs nothing, and says nothing of whether a dopant dissolves or is shallow.", "The remaining notes are on the crystal's structure and ground state.", "With spin–orbit coupling a gap in r²SCAN is usually too narrow, so it needn't be nearer the real one than the gap without."], "structure": {"cell": {"a": 8.872, "b": 11.927, "c": 5.553}, "sites": [["Ca", "8b", 0.1973, 0.1061, 0], ["Bi", "4a", 0, 0.4099, 0.0096], ["As", "4a", 0, 0.1821, 0.4561], ["O", "4a", 0, 0.0522, 0.3276], ["O", "4a", 0, 0.1823, 0.7599], ["O", "8b", 0.1523, 0.4977, 0.7498], ["O", "8b", 0.1566, 0.2447, 0.344]], "relaxed_in": "r²SCAN", "starting_structure": "a measured one from the Crystallography Open Database"}, "values": {"host_band_gap_eV": 4.53, "p_type_limit_above_valence_band_eV": 0.66, "n_type_limit_below_conduction_band_eV": null, "growth_for_these_limits": "the best for each doping"}, "ground_state": {"method": "r²SCAN", "program": "our DFT code", "energy_above_hull_meV_per_atom": 0, "magnetic_order": "none"}, "notes_on_the_results": {"notes": ["Aligned by the mean electrostatic potential, HSE06's valence-band top lies 0.47 eV below r²SCAN's, and its conduction-band bottom 0.28 eV above r²SCAN's, whose gap is 3.78 eV with the supercell's settings. These values leave out spin–orbit coupling, which narrows the ground state's gap by 0.35 eV. The chemical potentials are bounded by the crystal's competing phases, calculated in our DFT code with r²SCAN at 0 K, and by O₂ at 1000 K and 1 bar, with free energies from CODATA and the NIST-JANAF tables. Any lower form of its own formula is ignored.", "p-type limit: 0.66 eV, counted from the valence-band top into the gap. With the Fermi level there, the O vacancy (2+) and Bi on Ca (+) cost nothing. This is in the growth that favours p-type doping most, with chemical potentials, counted from the elements at 0 K, of −5.34 eV for Ca, −1.83 eV for Bi, −3.96 eV for As and −1.10 eV for O, in equilibrium with O₂ gas at 1000 K and 1 bar and solid CaO from the Materials Project.", "In that growth, with the Fermi level at the valence-band top, the formation energies, in the order in which the donors would pin it, are −1.32 eV for the O vacancy (2+), −0.66 eV for Bi on Ca (+), −1.50 eV for the AsO₄ vacancy (3+), 0.02 eV for interstitial Ca (2+), 0.15 eV for Bi on O (5+), 0.67 eV for Ca on O (4+), 1.51 eV for Bi on O (4+, spin 1/2), 1.96 eV for As on O (5+), 1.28 eV for interstitial Bi (3+), 2.45 eV for interstitial As (5+), 1.52 eV for Ca on O (3+, spin 1/2), 1.16 eV for the AsO₄ vacancy (2+, spin 1/2), 1.27 eV for As on Bi (2+), 2.24 eV for As on Ca (3+), 2.48 eV for Bi on O (3+), 2.61 eV for interstitial As (3+), 3.54 eV for As on O (4+, spin 1/2), 1.07 eV for the O vacancy (+, spin 1/2), 2.34 eV for Ca on O (2+), 3.65 eV for As on O (3+), 4.11 eV for O on As (3+), 1.75 eV for As on Bi (+, spin 1/2), 3.94 eV for interstitial Bi (2+, spin 1/2), 3.99 eV for Bi on O (2+, spin 1/2), 2.05 eV for As on Ca (+), 4.14 eV for O on As (2+, spin 1/2), 4.63 eV for interstitial As (2+, spin 1/2), 5.05 eV for As on O (2+, spin 1/2), 5.19 eV for O on Ca (2+), 5.21 eV for O on Bi (2+, spin 1/2), 2.98 eV for interstitial Ca (+, spin 1/2), 4.33 eV for O on Ca (+, spin 1/2), 5.16 eV for O on As (+), 5.22 eV for Ca on O (+, spin 1/2), 5.24 eV for O on Bi (+, spin 1), 5.69 eV for Bi on O (+) and 6.68 eV for As on O (+). Where a defect costs more at a greater charge, by these energies it never takes that charge with the Fermi level in the gap. For a lower form of Ca on O (4+), a lower form of Bi on O (3+) and Bi on O (6+) there is only a rough estimate from PBEsol, by which each would pin the Fermi level later. Around the O vacancy (2+), its 2 nearest Bi (at first 2.20 to 2.24 Å away) move about 0.3 Å outwards, and its 2 nearest Ca (at first 2.29 to 2.32 Å away) move about 0.2 Å outwards.", "n-type limit: not settled, since the atoms didn't settle around O on Ca (4−), which might pin first. The structures that did settle put it at 1.08 eV or more, counted from the conduction-band bottom into the gap. With the Fermi level at that value, interstitial O (2−) and Ca on Bi (−) cost nothing. This is with chemical potentials, counted from the elements at 0 K, of −4.57 eV for Ca, 0.00 eV for Bi, −0.26 eV for As and −2.28 eV for O, in equilibrium with elemental Bi and solid Ca₃(AsO₄)₂ from the Materials Project.", "In that growth, with the Fermi level at the conduction-band bottom, the formation energies, in the order in which the acceptors would pin it, are −2.15 eV for interstitial O (2−), −1.08 eV for Ca on Bi (−), −2.12 eV for the Ca vacancy (2−), −3.10 eV for O on Bi (5−), −1.49 eV for the Bi vacancy (3−), −0.72 eV for Bi on As (2−), −1.06 eV for Ca on As (3−), −1.62 eV for the As vacancy (5−), −0.55 eV for O on Bi (4−, spin 1/2), −0.30 eV for As on O (3−), −0.02 eV for the As vacancy (4−, spin 1/2), 0.10 eV for O on As (5−), 0.26 eV for O on As (7−), 1.53 eV for O on As (4−, spin 1/2), 1.00 eV for the Bi vacancy (2−, spin 1/2), 1.53 eV for O on Bi (3−), 1.23 eV for O on Ca (2−), 1.41 eV for Ca on As (2−, spin 1/2), 0.85 eV for interstitial O (−, spin 1/2), 2.62 eV for Bi on O (3−), 3.46 eV for O on As (3−), 1.27 eV for Bi on As (−, spin 1/2), 1.29 eV for the Ca vacancy (−, spin 1/2), 2.67 eV for Ca on O (2−), 1.70 eV for As on O (−), 3.58 eV for Bi on O (2−, spin 1/2), 3.75 eV for O on Bi (2−, spin 1/2), 5.57 eV for O on As (2−, spin 1/2), 3.96 eV for O on Ca (−, spin 1/2), 4.23 eV for Bi on O (−), 4.37 eV for Ca on O (−, spin 1/2), 5.78 eV for O on Bi (−) and 8.16 eV for O on As (−). Where a defect costs more at a greater charge, by these energies it never takes that charge with the Fermi level in the gap. For Ca on O (4−) and a lower form of Bi on O (3−) there is only a rough estimate from PBEsol, by which each would pin the Fermi level later. Interstitial O (2−) has 1 As at 1.84 Å, 2 Ca at 2.43 Å and 1 Bi at 2.52 Å.", "HSE06 often falls short in a gap this wide. DD-RSH-CAM, a hybrid whose exact exchange follows the crystal's screening in r²SCAN, puts the band edges 5.8 eV apart, by our DFT code and without spin–orbit coupling. In oxides that is often 0.5 eV or more too wide. With its edges in place of HSE06's, the same defects would give a p-type limit of 1.48 eV. In our tests on four oxides and nitrides, published n-type limits lay within about 0.2 eV of DD-RSH-CAM's, and three p-type ones between the two hybrids'.", "Interstitial Bi (5+), interstitial Bi (4+), interstitial As (4+), O on Ca (4+), O on Ca (3+), O on Bi (3+), Bi on Ca (3+), Bi on Ca (2+), As on O (7+), As on O (6+) and As on Ca (2+) are left out, since each doesn't hold that charge here, and takes electrons from the valence band or from distant atoms. O on As (6−) and As on O (2−) are left out, since each doesn't hold that charge here, and gives electrons to the conduction band or to distant atoms. Whether a defect holds a charge was tested only in PBEsol or r²SCAN, so a state that is left out might be held with the Fermi level between r²SCAN's band edge and HSE06's. One of the runs for O on As (5−) gave no usable energy, so a cheaper form may have been missed. A hole or an electron in a wide orbital that is made of a band's own states is taken to move with that band's edge from r²SCAN to HSE06. The formation energies above include that change, which is 0.94 eV for O on Ca (2+) and 0.94 eV for As on Ca (3+).", "The remaining notes are on the crystal's structure and ground state.", "Without spin–orbit coupling, a wide gap in r²SCAN of an oxide of Bi is typically within about 10% of the measured edge of absorption."]}, "run_times": {"this_property": ["Our DFT code, r²SCAN single point (20 atoms, 36 k-points): 14 s on 4 vCPUs (AMD EPYC).", "Our DFT code, HSE06 single point with band energies (20 atoms, 36 k-points, bands at 2 k-points): 82 s on 16 vCPUs (AMD EPYC).", "Our DFT code, r²SCAN single point with band energies (20 atoms, 64 k-points, bands at 4 k-points): 23 s on 4 vCPUs (AMD EPYC).", "Our DFT code, r²SCAN DFPT Γ-point phonons, permittivity and Born charges with their ground state (20 atoms, 36 k-points, further k-points of its own for the field's response): 98 s on 4 vCPUs (AMD EPYC 9R45).", "pydefect, finite-size charge corrections, 264 runs: 2 to 4 s each on 4 vCPUs, summing to 11 min.", "Our DFT code, r²SCAN DFPT permittivity and Born charges with their ground state (20 atoms, 36 k-points, further k-points of its own for the field's response): 17 s on 16 vCPUs (AMD EPYC).", "Our DFT code, RPA@r²SCAN dielectric matrix at one q-point with its ground state (20 atoms, 2 k-points, 1,226 empty bands, 150 eV screening cutoff): 29 s on 16 vCPUs (AMD EPYC).", "Our DFT code, DD-RSH-CAM single point (20 atoms, 36 k-points): 1.8 min on 16 vCPUs (AMD EPYC).", "Our DFT code, DD-RSH-CAM's screened stand-in single point with band energies (20 atoms, 36 k-points, bands at 2 k-points): 2.4 min on 16 vCPUs (AMD EPYC).", "Its runs, timed or not, include those on the perfect crystal, and any on an element, but not those behind its hull of competing phases."]}}